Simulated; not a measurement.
{"formula": "La4Bi2O9", "space_group": "P1", "property": "Seebeck coefficient against doping and temperature", "of": {"carriers": "electrons"}, "method": {"name": "Boltzmann equation at a constant relaxation time, on r²SCAN's bands with spin–orbit coupling", "program": "The DFT code and BoltzTraP2 26.3.1", "known_error": "In our only tests with gaps over 1 eV in r²SCAN, on three oxides and TiCoSb, whose gaps reach 2.2 eV, it fell short of all 14 measured coefficients, typically by a third. Our checks add no k-points between the lines that a note describes, so a value can occasionally be off by several times what they show, above all where many bands cross near an edge, as in a supercell."}, "notes": ["Each mass is that of one parabolic band with as many electrons and the same conductivity or Seebeck coefficient.", "The values without an axis are for grains of all orientations side by side. In so low a symmetry the axes are the conductivity's principal ones, which are found anew at each doping and temperature.", "While one sign of carrier conducts, the coefficient depends on how the relaxation time changes with energy, and not on its length. The second set of values has scattering in proportion to the density of states, which in doped crystals missed measurements by more, nearly always falling short, and sometimes had the wrong sign.", "The highest power factor is sought among the dopings of 10¹⁷ to 10²¹ per cm³ that give the coefficient the carriers' own sign, and leave the Fermi level within 0.5 eV of the gap.", "Doping only moves the Fermi level in the static crystal's bands, which is crude at 10²¹ per cm³. Phonon drag and polarons are left out, and whether the crystal can be so doped or so heated isn't calculated.", "The remaining notes are on the crystal's structure and ground state.", "With spin–orbit coupling a gap in r²SCAN is usually too narrow, so it needn't be nearer the real one than the gap without."], "caution": "The crystal's structure or ground state is in some doubt; see the notes after the results.", "values": {"net_doping_per_cm3": [1e+18, 1e+19, 1e+20, 1e+21], "seebeck_coefficient_microvolt_per_K": {"300 K": [-556, -360, -179, -52], "600 K": [-655, -457, -264, -94], "900 K": [-706, -508, -312, -127]}, "seebeck_coefficient_with_scattering_by_density_of_states_microvolt_per_K": {"300 K": [-487, -291, -113, -2], "600 K": [-585, -387, -195, -36], "900 K": [-643, -445, -249, -74]}, "seebeck_coefficient_by_axis_microvolt_per_K": {"best conducting": {"300 K": [-562, -366, -188, -62], "600 K": [-671, -473, -279, -105], "900 K": [-718, -520, -323, -134]}, "second": {"300 K": [-563, -366, -178, -27], "600 K": [-638, -440, -245, -68], "900 K": [-686, -488, -291, -110]}, "third": {"300 K": [-530, -334, -154, -68], "600 K": [-644, -446, -256, -103], "900 K": [-707, -509, -314, -136]}}, "conductivity_over_relaxation_time_1e18_per_ohm_m_s": {"300 K": [0.016, 0.16, 1.5, 9.5], "600 K": [0.012, 0.12, 1.1, 7.8], "900 K": [0.0086, 0.086, 0.83, 6.4]}, "conductivity_over_relaxation_time_by_axis_1e18_per_ohm_m_s": {"best conducting": {"300 K": [0.022, 0.21, 2.0, 16], "600 K": [0.017, 0.17, 1.7, 13], "900 K": [0.014, 0.14, 1.3, 11]}, "second": {"300 K": [0.018, 0.18, 1.7, 8.8], "600 K": [0.012, 0.12, 1.2, 6.9], "900 K": [0.0084, 0.084, 0.8, 5.5]}, "third": {"300 K": [0.0087, 0.086, 0.71, 3.7], "600 K": [0.0053, 0.053, 0.49, 3.3], "900 K": [0.0039, 0.038, 0.37, 2.8]}}, "fermi_level_above_the_conduction_band_bottom_eV": {"300 K": [-0.1, -0.04, 0.03, 0.16], "600 K": [-0.27, -0.15, -0.03, 0.14], "900 K": [-0.47, -0.29, -0.11, 0.11]}, "conductivity_mass_in_electron_masses": {"300 K": [1.7, 1.8, 1.9, 3.0], "600 K": [2.4, 2.4, 2.5, 3.6], "900 K": [3.3, 3.3, 3.4, 4.4]}, "seebeck_mass_in_electron_masses": {"300 K": [1.6, 1.6, 1.7, 1.8], "600 K": [1.8, 1.8, 1.8, 1.7], "900 K": [1.7, 1.7, 1.7, 1.6]}, "highest_power_factor_over_relaxation_time_1e10_W_per_m_K2_s": {"300 K": 4.9, "600 K": 9.6, "900 K": 12}, "doping_at_that_power_factor_per_cm3": {"300 K": 2e+20, "600 K": 3e+20, "900 K": 5e+20}, "seebeck_coefficient_at_that_power_factor_microvolt_per_K": {"300 K": -143, "600 K": -171, "900 K": -183}, "gap_of_these_bands_eV": 2.76}, "structure": {"cell": {"a": 5.815, "b": 5.842, "c": 9.325, "alpha": 108.78, "beta": 93.94, "gamma": 92.45}, "sites": [["La", "1a", 0, 0, 0], ["La", "1a", 0.0092, 0.3597, 0.723], ["La", "1a", 0.0465, 0.6783, 0.3611], ["La", "1a", 0.5638, 0.4941, 0.0176], ["Bi", "1a", 0.4609, 0.8434, 0.7441], ["Bi", "1a", 0.6219, 0.0811, 0.3179], ["O", "1a", 0.1668, 0.598, 0.5796], ["O", "1a", 0.2702, 0.1703, 0.8591], ["O", "1a", 0.2928, 0.7077, 0.9003], ["O", "1a", 0.3832, 0.7468, 0.2599], ["O", "1a", 0.7608, 0.6578, 0.844], ["O", "1a", 0.7666, 0.1747, 0.8648], ["O", "1a", 0.8241, 0.8332, 0.1748], ["O", "1a", 0.837, 0.3302, 0.2028], ["O", "1a", 0.8519, 0.0498, 0.4926]], "relaxed_in": "r²SCAN", "starting_structure": "a calculated one from the Materials Project"}, "ground_state": {"method": "r²SCAN", "program": "dft", "energy_above_hull_meV_per_atom": 96, "magnetic_order": "none"}, "notes_on_the_results": {"notes": ["The bands have a gap of 2.76 eV, against a gap of 2.89 eV without spin–orbit coupling. r²SCAN puts empty f bands too low and filled ones too high, so these results would be unreliable if the narrow f bands of La lay near a band edge, which this calculation doesn't tell.", "Within 0.3 eV of their bottom, the conduction bands have minima at a point near k = (0, 0.44, −0.67) (2 valleys, in one spin–orbit branch). Here k is in the reciprocal axes of the conventional cell. Valleys with a barrier of under 15 meV between them count as one. Where the coupling parts the spins, a valley that is named for a point may lie beside it. Where two bands cross, the interpolation can make the crossing look like a valley.", "The sums count the calculated bands' states within 1.2 eV of the band edges, with BoltzTraP2's limit on the Fermi function's argument (fd._FD_XMAX) set to 60. For the second set, our script finds the mean squared velocity at each energy in bins of 0.005 meV, on up to eight randomly shifted k-meshes.", "BoltzTraP2 interpolated the bands from 801 k-points that symmetry leaves distinct, and misses further points near the edges by about 1 meV. The crystal's lattice planes lie up to 8.8 Å apart, so each k-point near a band edge was put on a line of 12 across the zone, at right angles to those planes. As a check, the sums were repeated with lines of half as many, and with a Fourier series that is smoother from one line to the next, each time with other random shifts. That changes the given tables of Seebeck coefficients and conductivities by 4% or less, with a coefficient's size taken as at least 86 μV/K and at most 500.", "The remaining notes are on the crystal's structure and ground state.", "The crystal's relaxation moved far from the starting structure.", "Without spin–orbit coupling, a wide gap in r²SCAN of an oxide of Bi is typically within about 10% of the measured edge of absorption."]}, "run_times": {"this_property": ["r²SCAN+SOC single point with band energies, 2 runs (15 atoms, 36 k-points): 71 s (bands at 76 k-points) and 2.5 min (bands at 212 k-points) on 16 vCPUs (AMD EPYC).", "r²SCAN+SOC single point with band energies, 3 runs (15 atoms, 36 k-points): from 2.6 min (bands at 186 k-points) to 3.2 min (bands at 187 k-points) on 16 vCPUs (Intel Xeon), summing to 8.9 min.", "BoltzTraP2, band interpolation and Boltzmann transport, 3 runs (15 atoms, 22 bands): from 29 s (801 irreducible k-points) to 35 s (402 irreducible k-points) on 4 vCPUs (AMD EPYC), summing to 97 s.", "BoltzTraP2, band interpolation and search for valleys (15 atoms, 22 bands, 248 irreducible k-points): 2 s on 4 vCPUs (AMD EPYC).", "Together these used 3.5 vCPU-hours."]}}